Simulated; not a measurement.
{"formula": "Tb(HCO2)3", "space_group": "R3m", "property": "orbital make-up of the electronic states", "method": {"name": "r²SCAN, with Löwdin's projections of the states", "program": "our DFT code", "known_error": "In our tests on 61 crystals, our DFT code and VASP agreed within 0.05 eV on a centre and 1 point on a share nine times in ten, but another choice of orbitals often changes a share by 10 to 60% of itself, and typically moves a centre by 0.1 eV, or by 0.3 for an early metal's d and 0.7 for a metal's p."}, "notes": ["Our DFT code projects the states on free atoms' orbitals, made orthogonal by Löwdin's method, and our own script averages over energy, so counts and shares are approximate.", "A shell's centre is the mean energy of the middle 80% of its filled states, over all its element's atoms, and its marks are the means around their 10% and 90% points. Its count includes its share of the bonds, so a formally empty shell has one too.", "What a shell has below the lowest energy that is counted, as in the 2s bands of N, O and F, is left out, so its count can be short.", "Energies are from the valence-band top, and states are counted down to −12 eV. A shell may have gaps between its marks, so its centre is a mean and needn't be a level. Weight in a distant band can pull a mark far out, and the centre too.", "The shares of the highest filled and the lowest empty state are means over any states that are degenerate with them. Those within 0.3 eV can differ, since a flatter band nearby can outweigh that state.", "The rest of the states lies in shells that aren't named, such as most elements' outer s, or in no orbital, as between the atoms. Most metals' empty p shells aren't projected on, so their neighbours' counts and shares take in part of that weight.", "The d shell of Tb is wide enough to take in part of the neighbours' states, so its weight in the filled states can be too high.", "The remaining notes are on the crystal's structure and ground state.", "Tb is calculated as trivalent, with its 4f electrons held in the core, so their moment and levels are left out. Its PAW file is pslibrary's, regenerated with an added f projector that was set by agreement with VASP.", "Tb's filled 4f level can really lie above the anions' bands, and narrow the gap greatly.", "The gap in r²SCAN is usually too narrow, unless a real 4f level lies inside it."], "values": {"filled_shells": {"Tb 5d": {"electrons_per_atom": 1.2, "centre_eV": -3.97, "lower_mark_eV": -7.9, "upper_mark_eV": -1.0}, "H 1s": {"electrons_per_atom": 0.8, "centre_eV": -5.6, "lower_mark_eV": -9.3, "upper_mark_eV": -0.6}, "C 2p": {"electrons_per_atom": 2.0, "centre_eV": -5.86, "lower_mark_eV": -8.9, "upper_mark_eV": -3.6}, "O 2p": {"electrons_per_atom": 4.7, "centre_eV": -3.2, "lower_mark_eV": -7.2, "upper_mark_eV": -0.7}}, "shares_within_0.3_eV_of_the_valence_band_top_percent": {"O 2p": 78, "H 1s": 10, "C 2p": 5, "Tb 5d": 2, "the rest": 5}, "shares_within_0.3_eV_of_the_conduction_band_bottom_percent": {"C 2p": 52, "O 2p": 30, "Tb 5d": 11, "the rest": 7}, "shares_of_the_highest_filled_state_percent": {"O 2p": 78, "H 1s": 9, "C 2p": 5, "Tb 5d": 2, "the rest": 6}, "shares_of_the_lowest_empty_state_percent": {"C 2p": 52, "O 2p": 28, "Tb 5d": 13, "the rest": 7}}, "structure": {"cell": {"a": 10.377, "c": 3.968}, "sites": [["Tb", "3a", 0, 0, 0], ["H", "9b", 0.1614, 0.8386, 0.4752], ["C", "9b", 0.1797, 0.8203, 0.212], ["O", "9b", 0.1317, 0.8683, 0.9836], ["O", "9b", 0.2493, 0.7507, 0.1608]], "relaxed_in": "r²SCAN", "starting_structure": "a calculated one from the Materials Project"}, "ground_state": {"method": "r²SCAN", "program": "our DFT code", "energy_above_hull_meV_per_atom": 128, "magnetic_order_without_4f_moments": "none"}, "run_times": {"this_property": ["Our DFT code, r²SCAN single point with density of states (13 atoms, 7×7×7 k-mesh, 15×15×15 k-mesh for the density of states): 20 s on 16 vCPUs (AMD EPYC)."]}}